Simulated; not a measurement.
{"fragment": "TiBr3", "formula": "TiBr3", "face": "γ-TiAl(110)", "about": "Part of a network of reactions for the thermal atomic layer deposition of TiAl on itself. The slab was cut from the crystal at rev-vdW-DF2's lattice (a = 2.808, c = 4.064 Å), and is 8.4 Å thick, with its lowest 57% of atoms held and Al outermost. Its indices are those of the usual four-atom cell, whose a is √2 times that one. In rev-vdW-DF2 it had the lowest surface energy, by only 1 to 3%, of 8 endings of 5 low-index faces that aren't polar, each in its smallest cell, at chemical potentials midway between those of the film's equilibria with its two neighbouring solids. In rev-vdW-DF2's tests of this slab with Cl, CO and an adatom, a finer k-mesh than the energies' moved an energy of adsorption by up to 0.02 eV (1.3%), a wider cell (where the site was the same) by 0.02 eV (1.4%), and more held layers by 0.09 eV (6.0%), where the percentages are of those energies' mean size. The film is taken to be this form of the crystal, though it may grow in another, or be amorphous. The clean slab has no moment in rev-vdW-DF2, but r²SCAN+rVV10 has a magnetic state that is 5 meV an atom lower, which isn't used.", "method": "Plane-wave PAW DFT. rev-vdW-DF2 made the structures and vibrations, from starts that learned potentials proposed, and r²SCAN+rVV10, optB88-vdW and RPBE are single points on those structures. optB88-vdW is close kin to rev-vdW-DF2, so their agreement shows little, and RPBE has no dispersion, so it binds large fragments too weakly. A star marks what is adsorbed. Each fragment is alone in its cell on a clean face, where a film that grows is crowded and rough. Energies are electronic, with no zero-point energy unless they say so. The slab is Al48Ti36, with its lowest 48 atoms held, in a cell of 1.37 nm² by 25 Å, with a dipole correction. Its k-mesh is 2×2 shifted for structures and 3×3 for energies, which are extrapolated from a Gaussian smearing of 0.2 eV. Each energy had a search for lower electronic states. rev-vdW-DF2's also tested for a magnet, and the other methods have spin only where it found one. Free molecules and solids were relaxed in rev-vdW-DF2 too, in cells and meshes of their own, and each method has one cutoff for them and the slab. Atoms count as bonded within 1.22 times the sum of their covalent radii plus 0.1 Å, and hollows of different stacking aren't told apart. Wavenumbers are with the slab held still, so by the reduced mass the stretch of a bond to one of its atoms is too low, by up to about half where that atom is much the lighter.", "search": "The learned potential PET-MAD relaxed 112 starts, which were made by docking it at random sites. It then tried 64 changes to the lowest. Another learned potential relaxed 144 more starts. DFT relaxed 3 of the proposed structures.", "known_errors": ["Against 9 binding energies of H, O and small molecules on Ru, Rh and Ir, derived from measurements, the mean absolute error was 0.33 eV (29% of the mean size) in rev-vdW-DF2, 0.49 (43%) in r²SCAN+rVV10, 0.33 (29%) in optB88-vdW and 0.29 (25%) in RPBE. In rev-vdW-DF2, all of them were too strong. RPBE's error is mostly that of NH₃ and two alkanes, which it binds too weakly or not at all. In rev-vdW-DF2, 7 differences between them of over 0.2 eV (0.61 on average) were 25% off, and 100% had the right sign. So rev-vdW-DF2 missed our pass mark (0.2 eV and 25%, with differences under 50% off and 85% right in sign). Trends between faces are barely tested. No measured case had a halogen, a precursor or a large ligand, or was on Mo or a compound.", "In all 26 whole reactions that were checked against tabulated enthalpies (of metal halides, carbonyls and RuO₄), all four methods put the way from the gaseous precursor to the film too far uphill, by a mean 1.6 to 1.9 eV a molecule (47% to 57% of the mean size). Their spread doesn't show this error, and how it's shared among the steps is unknown.", "A random 75 early fragments were searched again, about three times as hard and from another seed. In rev-vdW-DF2 that found a state over 0.1 eV lower (3% of a mean formation energy) in 6 of them, by at most 0.8 eV. The larger ones among them had had about 50 to 65 starts on PET-MAD, where later ones have 112."], "adsorption_energy_eV": {"reaction": "TiBr3(g) → TiBr3*", "unpaired_electrons_in_the_gas": 1, "rev-vdW-DF2": -2.85, "r²SCAN+rVV10": -2.78, "optB88-vdW": -2.82, "RPBE": -1.8, "range": "1.05 eV, 41% of their mean size (0.07 eV without RPBE)", "signs": "agree"}, "formation_energy_eV": {"reaction": "Ti(solid) + 3 HBr(g) → TiBr3* + 1.5 H2(g)", "rev-vdW-DF2": -5.57, "r²SCAN+rVV10": -5.92, "optB88-vdW": -5.8, "RPBE": -4.7, "range": "1.22 eV, 22% of their mean size (0.35 eV without RPBE)", "signs": "agree"}, "desorption": {"about": "Whole, by detailed balance with an ideal gas, assuming that every collision sticks with no barrier, on 15 sites a nm². It may react sooner. The adsorbate's atoms vibrate harmonically on a rigid slab, with imaginary modes and those under 50 cm⁻¹ raised to that, which understates the entropy of what is loosely bound.", "°C": [200, 300, 400], "rev-vdW-DF2_zero_point_change_on_adsorbing_eV": 0.02, "free_energy_of_adsorption_at_10_Pa_eV": {"rev-vdW-DF2": [-1.45, -1.17, -0.9], "r²SCAN+rVV10": [-1.38, -1.11, -0.83], "optB88-vdW": [-1.42, -1.15, -0.87], "RPBE": [-0.4, -0.12, 0.15]}, "log10_rate_constant_per_s": {"rev-vdW-DF2": [-11.7, -6.6, -3.1], "r²SCAN+rVV10": [-11.1, -6.1, -2.6], "optB88-vdW": [-11.5, -6.4, -2.9], "RPBE": [-0.6, 2.5, 4.7], "range": [11.1, 9.1, 7.8], "range_without_RPBE": [0.6, 0.5, 0.5]}}, "in_rev-vdW-DF2": {"bonded": "Ti to 4 Al and 1 Ti; Br to 1 Al (×3)", "bonds_to_the_slab_Å": {"Ti1–Ti(s)": [2.69], "Ti1–Al(s)": [2.86, 2.9, 2.94, 2.97], "Br2–Al(s)": [2.55], "Br3–Al(s)": [2.71], "Br4–Al(s)": [2.58]}, "own_bonds_Å": {"Ti1–Br2": 2.58, "Ti1–Br3": 2.48, "Ti1–Br4": 2.55}, "bader_charge_e": -0.94, "bader_charges_e": {"Ti1": 1.11, "Br2": -0.7, "Br3": -0.65, "Br4": -0.7}, "work_function_eV": {"clean": 4.29, "with_it": 4.61}, "d_band_centre_of_the_bonded_atoms_when_clean_eV": 1.13, "moment_of_the_cell_μB": 0.26, "largest_move_of_a_slab_atom_Å": 0.17, "wavenumbers_cm-1": "27 36 45 64 81 88 106 113 126 207 230 273", "structure_Å": "Ti1 0.00 0.00 1.48; Br2 1.59 1.70 2.60; Br3 1.14 -1.93 2.56; Br4 -2.02 1.05 2.65; Ti(s) -0.01 -0.01 -1.20; Al(s) 2.07 -1.44 0.06; Al(s) -2.15 -1.41 -0.01; Al(s) 2.09 1.40 0.12; Al(s) -2.19 1.37 0.09"}, "doubts": ["Some of these results are doubtful; see the notes after them."], "notes_on_the_results": {"doubts": ["It has a moment, but r²SCAN+rVV10 would make the whole slab a magnet. So that method ran without spin, and its energy includes rev-vdW-DF2's change with spin, of -0.00 eV.", "It has a moment in RPBE that differs from rev-vdW-DF2's by over 2 μB, so that energy may include the slab's own magnetism."]}, "run_times": ["a search for a fragment's poses with the learned potential PET-MAD (88 atoms): 690 s on 16 vCPUs (Intel Xeon).", "relaxations with a learned potential, and not DFT (88 atoms): 13 s on one shared H100.", "rev-vdW-DF2 relaxation of a slab, 4 runs (84 to 88 atoms): 24 to 1,229 s each on 16 vCPUs (AMD EPYC, Intel Xeon).", "rev-vdW-DF2 single point on a slab, with a search for lower electronic states, 4 runs (84 to 88 atoms): 22 to 260 s each on 16 vCPUs (AMD EPYC, Intel Xeon).", "r²SCAN+rVV10 single point on a slab, with a search for lower electronic states, 2 runs (84 to 88 atoms): 85 to 230 s each on 16 vCPUs (AMD EPYC).", "optB88-vdW single point on a slab, with a search for lower electronic states, 2 runs (84 to 88 atoms): 35 to 336 s each on 16 vCPUs (AMD EPYC).", "RPBE single point on a slab, with a search for lower electronic states, 2 runs (84 to 88 atoms): 26 to 465 s each on 16 vCPUs (AMD EPYC).", "rev-vdW-DF2 force constants of an adsorbate by finite differences in the DFT code (88 atoms): 781 s on 16 vCPUs (Intel Xeon)."]}